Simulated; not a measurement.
{"formula": "Cu2ZnSiTe4", "space_group": "I-42m", "property": "band gap's change with temperature", "method": {"name": "the non-adiabatic theory of Allen, Heine and Cardona, with r²SCAN's electrons and harmonic phonons from displaced atoms in a supercell, and a learned potential's thermal expansion", "program": "VASP 6.6.1, with our DFT code for the Born charges, the electronic permittivity and the expansion's effect on the gap; UPET 0.3.1 for the learned potentials; phonopy 4.13.0 to test the phonons; and our own scripts for the force constants, the longest polar waves, Fröhlich's estimate and the expansion", "known_error": "In our tests on tetrahedral group IV, III–V and II–VI semiconductors, 12 slopes near 300 K were typically 12% off measurement, mostly too gentle, and 15 zero-point shifts 40% off (most against the values in Miglio et al., arXiv:2011.12765), mostly too large in size, but other crystals may err far more: in LiH the method missed nearly all of the gap's measured fall from 0 to 300 K."}, "notes": ["Each shift, and each change of the cell, is from the static crystal, whose atoms are at rest. A band edge's shift is positive upward in energy. The edges' wave vectors are the ground state's, and a real or warm crystal may order its valleys otherwise. Excitons, spin–orbit coupling and the phonons' anharmonicity are left out.", "The thermal expansion is by the quasi-harmonic approximation to first order, in the learned potential PET-OMAD, on a structure that the potential relaxed and DFT didn't. Its strains are put on the cell that is given, and DFT gives their effect on the gap.", "Such potentials' expansions are typically 10 to 20% off measurement, and sometimes far more, and they often err on which axis expands more.", "The phonons were calculated in one supercell, of 64 atoms and with one wave vector for its electrons, and interpolated to a mesh of 12×12×12, with a correction for longer polar waves.", "With Te, spin–orbit coupling can change an edge and its shift.", "The vibrations are calculated without rVV10, in the cell that was relaxed with it.", "The real gap of some compounds of Cu widens with warming. If this is such a crystal, even the slope's sign may be wrong. After our tests, and with our DFT code, this method gave PbTe +0.03 meV/K in all and −0.08 at a fixed lattice, against a measured +0.3 to +0.5 (quoted in arXiv:1809.02643).", "Fröhlich's binding, αħω, is what the field of the polar phonons alone would give a carrier at its band edge, and is only for comparison. Its mass is the square of the mean of √m over directions and over the edge's bands, a polar phonon's energy from the edge.", "A band edge's k is in the reciprocal vectors of the cell that is given.", "The gap at 300 K is the ground state's gap without spin–orbit coupling plus the shift, so it has that gap's error.", "The remaining notes are on the crystal's structure and ground state.", "r²SCAN+rVV10 puts Cu's and Ag's filled d levels too high, so such a compound's gap is typically 0.6 to 1.1 eV too narrow, and can close.", "With spin–orbit coupling a gap in r²SCAN+rVV10 is usually too narrow, so it needn't be nearer the real one than the gap without."], "structure": {"cell": {"a": 5.948, "c": 11.838}, "sites": [["Cu", "4d", 0, 0.5, 0.25], ["Zn", "2a", 0, 0, 0], ["Si", "2b", 0, 0, 0.5], ["Te", "8i", 0.2423, 0.2423, 0.3703]], "relaxed_in": "r²SCAN+rVV10", "starting_structure": "a calculated one from the Materials Project"}, "values": {"slope_at_300_K_meV_per_K": -0.19, "zero_point_shift_meV": -30, "shift_at_300_K_meV": -70, "change_from_0_to_300_K_meV": -40, "band_gap_at_300_K_in_r²SCAN+rVV10_eV": 0.43, "by_vibrations_at_a_fixed_lattice": {"slope_at_300_K_meV_per_K": -0.13, "zero_point_shift_meV": -21, "shift_at_300_K_meV": -50}, "by_thermal_expansion": {"slope_at_300_K_meV_per_K": -0.06, "zero_point_shift_meV": -9, "shift_at_300_K_meV": -21}, "valence_edge_at_a_fixed_lattice": {"at": "Γ", "slope_at_300_K_meV_per_K": -0.02, "zero_point_shift_meV": 4, "shift_at_300_K_meV": -3}, "conduction_edge_at_a_fixed_lattice": {"at": "the zone-boundary point k = (0.5, 0.5, 0)", "slope_at_300_K_meV_per_K": -0.15, "zero_point_shift_meV": -17, "shift_at_300_K_meV": -53}, "frohlich_coupling": {"hole": 0.16, "electron": 0.12}, "frohlich_binding_meV": {"hole": 4, "electron": 3}, "frohlich_mass_m_e": {"hole": 0.37, "electron": 0.22}, "mean_electronic_permittivity": 11.1, "mean_static_permittivity": 12.7, "mean_polar_phonon_meV": 26, "mean_phonon_meV": 18, "rms_displacement_along_one_axis_pm": {"Si": {"0 K": 5.0, "300 K": 9.5}, "Cu": {"0 K": 5.1, "300 K": 12.5}, "Zn": {"0 K": 5.0, "300 K": 11.9}, "Te": {"0 K": 3.9, "300 K": 9.9}}, "volume_change_in_a_learned_potential_percent": {"0 K": 0.47, "300 K": 1.08}, "axes_change_at_300_K_in_a_learned_potential_percent": {"a": 0.16, "c": 0.75}}, "measured": ["Measured: band gap 1.47 eV (tetragonal)."], "ground_state": {"method": "r²SCAN+rVV10", "program": "our DFT code", "energy_above_hull_meV_per_atom": 9, "band_gap_eV": 0.5, "band_gap_with_spin_orbit_eV": 0.33, "magnetic_order": "none"}, "notes_on_the_results": {"notes": ["A second learned potential, PET-MAD, gives its own expansion, likewise of a structure that it relaxed, which moves the gap by −7 meV at 0 K and −16 meV at 300 K, with a slope of −0.044 meV/K.", "Halving that mesh moves the shifts at 0 and 300 K by 5 and 2 meV, and the slope by 0.01 meV/K.", "In VASP's runs for the vibrations, the gap between the wave vectors of the ground state's edges is 0.52 eV before any shift."]}, "run_times": {"this_property": ["Our DFT code, r²SCAN single point (8 atoms, 200 k-points): 9 s on 4 vCPUs (AMD EPYC).", "Our DFT code, r²SCAN DFPT permittivity and Born charges with their ground state (8 atoms, 200 k-points, 1,344-point k-mesh for the field's response in a reduced basis): 8.1 min on 16 vCPUs (AMD EPYC).", "The learned potential PET-OMAD, relaxation, and quasi-harmonic phonons in supercells (8-atom unit cell): 92 s on 4 vCPUs (AMD EPYC).", "Our DFT code, r²SCAN+rVV10 single point, 7 runs (8 atoms, 200 k-points): 13 to 36 s each on 4 vCPUs (AMD EPYC), summing to 2.8 min.", "Our DFT code, r²SCAN+rVV10 single point with band energies, 9 runs (8 atoms, 147 k-points): from 18 s to 46 s (both of those: bands at 37 k-points) on 4 vCPUs, summing to 3.6 min.", "The learned potential PET-MAD, relaxation, and quasi-harmonic phonons in supercells (8-atom unit cell): 2.5 min on 4 vCPUs (AMD EPYC)."]}}